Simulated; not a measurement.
{"material": "amorphous Ga₀.₈Ta₀.₂O₁.₇ on GaN", "family": "amorphous insulators on GaN and silicon carbide", "design": {"channel": "GaN", "host": "Ga", "guest": "Ta", "share": 0.2, "nitrogen": 0}, "what": "one cell of amorphous Ga₀.₈Ta₀.₂O₁.₇", "formula": "Ga35Ta9O75", "method": "Quenched from the melt with the learned potential PET-MAD, which also gave the vibrations, and relaxed with its cell in r²SCAN (our DFT code). The gap with vibrations is from one snapshot, so its difference from the gap at rest is noisy. A gap is at Γ. It passes over one filled level for every 20 anions, and up to as many empty ones that are spread over fewer than ten atoms. The optical permittivity is from r²SCAN in VASP.", "check_against_measurements": {"summary": "Barriers for holes were compared with 18 photoemission values from three groups, mostly of simple oxides on GaN. A change of insulator within one group's values was 0.63 eV off, against 1.03 eV for predicting no change, but among the metal oxides alone it was hardly better than predicting no change. Barriers for electrons failed the same check (1.6 eV off, no better than no change), and oxynitrides, the interface's own dipole and the other properties are unchecked.", "properties": {"barrier for holes": {"bar": "missed, with an error in a change of 0.63 eV, where 0.5 was allowed and predicting no change gives 1.03", "least_change_taken_as_resolved": "0.65 eV"}}, "failed": {"barrier for electrons": "an error in a change of 1.63 eV, against a bar of 0.50 and 1.60 for predicting no change"}}, "known_limit": "Against 12 measured cases on GaN and SiC, ten of this method's conduction edges were within about 0.8 eV, as often high as low. MgO's was about 3 eV too low, and that of an oxide of Al and Ti 1.5 eV too high. So a change in the barrier for electrons between insulators was no better than predicting none.", "caveats": ["By our own rule, a cell is partly crystallised if its cations' strongest Bragg peak is over half a perfect crystal's. Glassy ones have 0.15 to 0.4 of it, and some lie between.", "The hybrid's gaps of these glasses can miss those of real films by about 2 eV either way. Silica's is 9.9 eV against a measured 8.9 (Afanas'ev and Stesmans, 2000), and MgO's barriers on GaN are 2.3 eV for holes and 0.1 for electrons, against a measured 1.2 and 2.8 (Supardan and colleagues, 2019)."], "quench_ps": 15.0, "partly_crystallised": false, "density_g_cm3": 5.633, "optical_permittivity_zz": 3.5, "gap_ev": {"r2scan": 3.276, "hse06": 4.423, "dielectric_dependent_pbe0": 5.529, "dielectric_dependent_pbe0_with_vibrations": 5.396}, "cations": {"Ga": {"anions_around": 4.514, "median_bond_angstrom": 1.885}, "Ta": {"anions_around": 5.667, "median_bond_angstrom": 1.976}}, "largest_force_left_ev_angstrom": 0.024, "structure_from_learned_potential": {"lattice_angstrom": [[11.608, 0.0, 0.0], [0.0, 11.608, 0.0], [0.0, 0.0, 11.608]], "sites_fractional": [["O", 0.3397, 0.5158, 0.2224], ["O", 0.2465, 0.9314, 0.221], ["O", 0.9338, 0.6309, 0.0822], ["O", 0.5873, 0.5757, 0.8193], ["Ga", 0.5207, 0.6485, 0.947], ["O", 0.4783, 0.9186, 0.5548], ["Ga", 0.3291, 0.6422, 0.1221], ["O", 0.8356, 0.4332, 0.7577], ["Ga", 0.5892, 0.2608, 0.9577], ["O", 0.5054, 0.9225, 0.0304], ["O", 0.6779, 0.9756, 0.9141], ["O", 0.0504, 0.7613, 0.882], ["Ga", 0.9222, 0.1497, 0.627], ["O", 0.8171, 0.2721, 0.5742], ["Ga", 0.6771, 0.5291, 0.5506], ["O", 0.3725, 0.7177, 0.6251], ["Ga", 0.3547, 0.1998, 0.9938], ["Ga", 0.7445, 0.3037, 0.7137], ["Ga", 0.1653, 0.1778, 0.6442], ["Ga", 0.8758, 0.8459, 0.5952], ["Ta", 0.1645, 0.8837, 0.5373], ["O", 0.2659, 0.3015, 0.1117], ["Ta", 0.9252, 0.5685, 0.697], ["Ga", 0.3281, 0.5046, 0.382], ["O", 0.3982, 0.1081, 0.395], ["Ga", 0.3307, 0.8455, 0.8104], ["Ta", 0.0977, 0.3138, 0.4224], ["O", 0.5873, 0.443, 0.1887], ["Ga", 0.5212, 0.9993, 0.8881], ["O", 0.0962, 0.7467, 0.5095], ["O", 0.49, 0.1499, 0.9049], ["Ga", 0.7382, 0.8156, 0.3137], ["O", 0.2576, 0.0561, 0.5903], ["O", 0.0129, 0.9423, 0.6166], ["O", 0.6287, 0.722, 0.0343], ["O", 0.1169, 0.1118, 0.0889], ["Ga", 0.6604, 0.8804, 0.0495], ["Ga", 0.2727, 0.7943, 0.2984], ["O", 0.1772, 0.6778, 0.0768], ["O", 0.4208, 0.5591, 0.0273], ["O", 0.7536, 0.6741, 0.2433], ["O", 0.1705, 0.6702, 0.2994], ["Ga", 0.8149, 0.0314, 0.8604], ["Ga", 0.0912, 0.6045, 0.4356], ["O", 0.2353, 0.3682, 0.3647], ["O", 0.6694, 0.252, 0.3582], ["O", 0.0959, 0.9613, 0.4061], ["O", 0.282, 0.8658, 0.9691], ["O", 0.37, 0.0933, 0.1174], ["O", 0.8295, 0.5648, 0.565], ["O", 0.9485, 0.7267, 0.6691], ["Ga", 0.1137, 0.0178, 0.2264], ["Ta", 0.059, 0.6045, 0.173], ["O", 0.8384, 0.6278, 0.834], ["O", 0.8481, 0.0682, 0.4964], ["O", 0.4295, 0.9593, 0.7717], ["O", 0.4518, 0.3307, 0.0008], ["O", 0.7332, 0.514, 0.0144], ["O", 0.6121, 0.824, 0.4126], ["O", 0.6237, 0.3953, 0.6206], ["Ta", 0.4204, 0.0779, 0.5455], ["Ga", 0.4628, 0.6157, 0.7165], ["O", 0.4171, 0.7124, 0.8406], ["O", 0.2029, 0.8573, 0.7071], ["Ta", 0.4606, 0.752, 0.4981], ["O", 0.0978, 0.455, 0.1524], ["Ga", 0.3392, 0.1725, 0.2557], ["O", 0.7302, 0.87, 0.6384], ["O", 0.8232, 0.8159, 0.0204], ["O", 0.5668, 0.6401, 0.5818], ["O", 0.0446, 0.1595, 0.7494], ["O", 0.839, 0.4282, 0.219], ["O", 0.4105, 0.6544, 0.3855], ["O", 0.2123, 0.3193, 0.5963], ["O", 0.4448, 0.2948, 0.2546], ["O", 0.6573, 0.3411, 0.8409], ["Ga", 0.9372, 0.9863, 0.3936], ["Ga", 0.8904, 0.7676, 0.8853], ["Ga", 0.8185, 0.5437, 0.3168], ["Ga", 0.6412, 0.9317, 0.5333], ["O", 0.3853, 0.7757, 0.1836], ["O", 0.1816, 0.1652, 0.2841], ["Ga", 0.7303, 0.1772, 0.4801], ["Ga", 0.3616, 0.9256, 0.1009], ["O", 0.0119, 0.2924, 0.2862], ["Ga", 0.8972, 0.9537, 0.1105], ["O", 0.0803, 0.5208, 0.7023], ["Ga", 0.0542, 0.8868, 0.7718], ["O", 0.3764, 0.478, 0.6879], ["O", 0.4594, 0.4223, 0.4504], ["O", 0.9491, 0.0367, 0.2458], ["Ga", 0.1299, 0.8295, 0.0034], ["Ta", 0.1085, 0.2814, 0.1485], ["O", 0.042, 0.8805, 0.1249], ["Ga", 0.2171, 0.4725, 0.636], ["O", 0.0286, 0.2828, 0.0056], ["O", 0.8892, 0.9029, 0.7982], ["Ta", 0.5708, 0.3727, 0.3325], ["O", 0.0493, 0.185, 0.5252], ["O", 0.2299, 0.1842, 0.8953], ["O", 0.6085, 0.0866, 0.527], ["O", 0.6982, 0.2497, 0.0656], ["Ga", 0.4659, 0.3715, 0.6088], ["O", 0.6829, 0.4962, 0.3959], ["O", 0.304, 0.8459, 0.4474], ["O", 0.9689, 0.606, 0.3238], ["Ga", 0.7347, 0.3891, 0.116], ["O", 0.2331, 0.5564, 0.5014], ["Ga", 0.4169, 0.4143, 0.1264], ["Ga", 0.7212, 0.496, 0.8581], ["O", 0.1024, 0.9789, 0.894], ["O", 0.0347, 0.4501, 0.4741], ["O", 0.7417, 0.9197, 0.1881], ["Ta", 0.0781, 0.1377, 0.9265], ["O", 0.9068, 0.0622, 0.9868], ["O", 0.441, 0.2183, 0.6204], ["O", 0.8577, 0.8487, 0.422], ["O", 0.8079, 0.1457, 0.7497], ["Ga", 0.7734, 0.6581, 0.0822]]}, "structure_after_r2scan": {"lattice_angstrom": [[11.513, -0.091, -0.152], [-0.091, 11.56, 0.128], [-0.152, 0.128, 11.674]], "sites_fractional": [["O", 0.3494, 0.5184, 0.2269], ["O", 0.253, 0.9269, 0.2243], ["O", 0.9309, 0.6305, 0.0816], ["O", 0.5854, 0.5705, 0.8241], ["Ga", 0.5179, 0.6403, 0.9487], ["O", 0.4868, 0.9166, 0.5606], ["Ga", 0.3296, 0.6421, 0.1215], ["O", 0.8393, 0.4321, 0.7602], ["Ga", 0.5929, 0.2592, 0.9611], ["O", 0.5049, 0.9251, 0.0269], ["O", 0.6749, 0.972, 0.9065], ["O", 0.0484, 0.7579, 0.885], ["Ga", 0.9212, 0.1461, 0.6248], ["O", 0.8207, 0.2749, 0.5754], ["Ga", 0.6789, 0.5304, 0.5518], ["O", 0.3741, 0.7168, 0.6262], ["Ga", 0.3566, 0.2012, 0.9944], ["Ga", 0.7484, 0.3014, 0.7154], ["Ga", 0.1645, 0.1763, 0.6429], ["Ga", 0.88, 0.841, 0.5857], ["Ta", 0.1649, 0.8858, 0.5357], ["O", 0.2652, 0.3088, 0.1033], ["Ta", 0.9283, 0.5696, 0.7013], ["Ga", 0.3234, 0.5096, 0.3833], ["O", 0.3992, 0.1012, 0.403], ["Ga", 0.3284, 0.8445, 0.8113], ["Ta", 0.0928, 0.3171, 0.422], ["O", 0.5866, 0.4446, 0.1896], ["Ga", 0.5182, 0.0022, 0.8844], ["O", 0.0923, 0.7486, 0.5063], ["O", 0.4883, 0.1519, 0.9048], ["Ga", 0.7364, 0.8185, 0.3107], ["O", 0.2557, 0.0553, 0.5922], ["O", 0.0114, 0.9455, 0.6141], ["O", 0.6235, 0.7186, 0.0365], ["O", 0.1205, 0.1086, 0.0858], ["Ga", 0.6586, 0.8779, 0.0444], ["Ga", 0.2871, 0.7872, 0.3034], ["O", 0.1761, 0.6779, 0.0783], ["O", 0.4095, 0.5547, 0.0244], ["O", 0.7511, 0.6766, 0.2439], ["O", 0.1753, 0.666, 0.3], ["Ga", 0.8143, 0.0262, 0.8556], ["Ga", 0.0908, 0.6079, 0.4342], ["O", 0.2301, 0.3723, 0.3648], ["O", 0.6643, 0.2587, 0.3586], ["O", 0.0954, 0.967, 0.4056], ["O", 0.2821, 0.8664, 0.968], ["O", 0.3741, 0.0928, 0.119], ["O", 0.8331, 0.569, 0.5673], ["O", 0.9551, 0.7296, 0.6735], ["Ga", 0.1176, 0.0112, 0.2246], ["Ta", 0.0585, 0.603, 0.1732], ["O", 0.8366, 0.626, 0.833], ["O", 0.8422, 0.0711, 0.4887], ["O", 0.4231, 0.9642, 0.7667], ["O", 0.4584, 0.3298, 0.0064], ["O", 0.7303, 0.5115, 0.0169], ["O", 0.6118, 0.8322, 0.4082], ["O", 0.6261, 0.3946, 0.6218], ["Ta", 0.4214, 0.0748, 0.555], ["Ga", 0.4638, 0.6156, 0.7196], ["O", 0.419, 0.7136, 0.8407], ["O", 0.1994, 0.8526, 0.7072], ["Ta", 0.4646, 0.7562, 0.5041], ["O", 0.097, 0.4531, 0.1556], ["Ga", 0.3454, 0.161, 0.26], ["O", 0.7352, 0.8622, 0.6295], ["O", 0.8205, 0.8151, 0.0195], ["O", 0.5684, 0.6395, 0.5826], ["O", 0.044, 0.1609, 0.7469], ["O", 0.8392, 0.4312, 0.2261], ["O", 0.4009, 0.6701, 0.3855], ["O", 0.2101, 0.3202, 0.5951], ["O", 0.4391, 0.2936, 0.259], ["O", 0.6631, 0.3361, 0.8426], ["Ga", 0.9367, 0.9951, 0.3897], ["Ga", 0.8878, 0.765, 0.8888], ["Ga", 0.818, 0.5467, 0.3201], ["Ga", 0.6486, 0.9381, 0.5286], ["O", 0.3908, 0.7752, 0.1799], ["O", 0.187, 0.1618, 0.2769], ["Ga", 0.7284, 0.1852, 0.4806], ["Ga", 0.3639, 0.9244, 0.1011], ["O", 0.0125, 0.2851, 0.2837], ["Ga", 0.8966, 0.9535, 0.1084], ["O", 0.083, 0.5193, 0.7034], ["Ga", 0.0509, 0.8818, 0.7694], ["O", 0.3783, 0.4759, 0.6892], ["O", 0.4564, 0.4288, 0.4517], ["O", 0.9519, 0.0367, 0.24], ["Ga", 0.1285, 0.8314, 0.003], ["Ta", 0.1101, 0.2778, 0.1479], ["O", 0.0427, 0.8796, 0.1238], ["Ga", 0.2176, 0.472, 0.638], ["O", 0.029, 0.2798, 0.0034], ["O", 0.8874, 0.8999, 0.7988], ["Ta", 0.565, 0.3789, 0.3334], ["O", 0.0471, 0.1833, 0.5227], ["O", 0.2307, 0.1846, 0.895], ["O", 0.6098, 0.0916, 0.5346], ["O", 0.7007, 0.2467, 0.0732], ["Ga", 0.4659, 0.373, 0.6086], ["O", 0.6819, 0.5008, 0.3984], ["O", 0.304, 0.8536, 0.4517], ["O", 0.9686, 0.6124, 0.3207], ["Ga", 0.733, 0.3874, 0.1237], ["O", 0.2322, 0.5572, 0.5036], ["Ga", 0.4069, 0.411, 0.1257], ["Ga", 0.7246, 0.4926, 0.8607], ["O", 0.0995, 0.9775, 0.8917], ["O", 0.028, 0.4516, 0.4681], ["O", 0.741, 0.9203, 0.1825], ["Ta", 0.0775, 0.1368, 0.9248], ["O", 0.9059, 0.0613, 0.983], ["O", 0.4408, 0.2186, 0.6212], ["O", 0.8608, 0.8514, 0.4168], ["O", 0.8061, 0.1418, 0.7449], ["Ga", 0.7698, 0.6564, 0.0852]]}, "run_times": ["r²SCAN and HSE06 on the channel's crystal in our DFT code (4 atoms): 11 s on 16 vCPUs (Intel Xeon).", "melt, quench and vibrations of the glass with PET-MAD, 6 runs (119 atoms): 1,304 to 4,100 s each on 4 vCPUs (AMD EPYC, Intel Xeon).", "r²SCAN relaxation of the glass in our DFT code, 6 runs (119 atoms): 457 to 924 s each on 16 vCPUs (AMD EPYC, Intel Xeon).", "levels of the glass in our DFT code, once with HSE06 and twice with dielectric-dependent PBE0, 6 runs (119 atoms): 410 to 1,255 s each on 16 vCPUs (AMD EPYC, Intel Xeon).", "melt and quench of the insulator on the channel with PET-MAD, 10 runs (296 atoms): 1,293 to 9,352 s each on 16 vCPUs (AMD EPYC).", "r²SCAN relaxation of the stack in our DFT code, 10 runs (386 atoms): 459 to 924 s each on 16 vCPUs (Intel Xeon)."]}